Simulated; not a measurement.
{"formula": "YTa3O9", "space_group": "Pnma", "property": "band gap", "method": {"name": "HSE06, without phonons or spin–orbit coupling, but for the values that name the coupling", "program": "dft"}, "notes": ["The change that spin–orbit coupling makes to the gap is from HSE06 made self-consistent with it."], "caution": "The crystal's structure or ground state is in some doubt; see the notes after the results.", "structure": {"cell": {"a": 6.412, "b": 7.572, "c": 12.471}, "sites": [["Y", "4c", 0.0576, 0.25, 0.4671], ["Ta", "4a", 0, 0, 0], ["Ta", "8d", 0.1999, 0.0025, 0.7125], ["O", "4c", 0.1567, 0.25, 0.6678], ["O", "4c", 0.3009, 0.25, 0.1923], ["O", "4c", 0.4267, 0.25, 0.4719], ["O", "8d", 0.0115, 0.0465, 0.8427], ["O", "8d", 0.1088, 0.0375, 0.3316], ["O", "8d", 0.2043, 0.5311, 0.536]], "relaxed_in": "r²SCAN", "starting_structure": "a calculated one from the Alexandria database"}, "values": {"band_gap_eV": 4.31, "gap_type": "direct", "valence_top_at": "Γ", "conduction_bottom_at": "Γ", "least_direct_gap_eV": 4.31, "band_gap_with_spin_orbit_eV": 4.28, "least_direct_gap_with_spin_orbit_eV": 4.28}, "ground_state": {"method": "r²SCAN", "program": "dft", "energy_above_hull_meV_per_atom": 13, "band_gap_eV": 3.27, "band_gap_with_spin_orbit_eV": 3.23, "magnetic_order": "none"}, "notes_on_the_results": {"notes": ["The remaining notes are on the crystal's structure and ground state.", "Another structure of this formula, one from the Materials Project in space group P2_1/m, lies 12 meV per atom below the crystal."], "on_the_method": {"known_error": "In our tests on 35 oxides of early transition metals to which it gave over 4 eV, HSE06's gap was always wider than the measured one, mostly an edge of absorption, by 1.0 eV on average."}}, "run_times": {"this_property": ["HSE06 single point with band energies (52 atoms, 12 k-points, bands at 4 k-points): 47 s on 16 vCPUs (AMD EPYC).", "HSE06 single point (52 atoms, 8 k-points): 27 s on 16 vCPUs (AMD EPYC).", "HSE06+SOC single point (52 atoms, 8 k-points): 91 s on 32 vCPUs (AMD EPYC).", "Together these used 68 vCPU-minutes."]}}